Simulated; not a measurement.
{"formula": "AgPdGaO4", "space_group": "Imma", "property": "infrared spectrum", "method": {"name": "r²SCAN, from the harmonic vibrations at Γ and the Born charges", "program": "dft", "known_error": "In our tests of r²SCAN on 200 measured infrared and Raman lines of 41 crystals, half of the frequencies were within 1.6% and nine in ten within 7%, soft ones worst, but no intensity was compared with a measurement."}, "notes": ["By symmetry, the optical modes are 5Ag + 2B1g + 4B2g + 4B3g, seen in Raman spectra alone; 8B1u + 6B2u + 6B3u, seen in infrared spectra alone; and 4Au, seen in neither.", "Only a few kinds of bond are examined in naming a mode's motion, so it may also stretch others.", "The lines are at their harmonic, transverse frequencies. Stability away from Γ wasn't calculated. Intensities are areas, averaged over directions and for a mole of the formula as it's written. A relative one has the largest as 100, and is null where symmetry forbids the line. Brackets give the direction of the field that is absorbed. Only the main shares of the kinetic energy are given.", "The remaining notes are on the crystal's structure and ground state.", "r²SCAN puts Cu's and Ag's filled d levels too high, so such a compound's gap is typically 0.8 to 1.5 eV too narrow, and can close."], "caution": "Some of these results are doubtful; see the notes after them.", "structure": {"cell": {"a": 6.026, "b": 6.33, "c": 8.724}, "sites": [["Ag", "4e", 0, 0.25, 0.6406], ["Pd", "4a", 0, 0, 0], ["Ga", "4c", 0.25, 0.25, 0.25], ["O", "8h", 0, 0.0462, 0.2313], ["O", "8i", 0.2132, 0.25, 0.0183]], "relaxed_in": "r²SCAN", "starting_structure": "a calculated one from the Alexandria database"}, "values": {"infrared_active_lines": 20, "strongest_line_cm-1": 469, "its_intensity_km_per_mol": 997, "total_intensity_km_per_mol": 3730, "highest_polar_longitudinal_frequency_cm-1": 642, "lines": [{"frequency_cm-1": 87, "symmetry": "B2g", "relative_intensity": null, "raman_active": true, "kinetic_energy": "Ag 98%"}, {"frequency_cm-1": 99, "symmetry": "Ag", "relative_intensity": null, "raman_active": true, "kinetic_energy": "Ag 98%"}, {"frequency_cm-1": 107, "symmetry": "B3u (∥ a)", "relative_intensity": 0, "raman_active": false, "kinetic_energy": "Ag 64%, Ga 17%"}, {"frequency_cm-1": 110, "symmetry": "B3g", "relative_intensity": null, "raman_active": true, "kinetic_energy": "Ag 97%"}, {"frequency_cm-1": 114, "symmetry": "B1u (∥ c)", "relative_intensity": 0, "raman_active": false, "kinetic_energy": "Ag 65%, Pd 17%"}, {"frequency_cm-1": 124, "symmetry": "B2u (∥ b)", "relative_intensity": 2, "raman_active": false, "kinetic_energy": "Ag 60%, Pd 28%"}, {"frequency_cm-1": 137, "symmetry": "B3u (∥ a)", "relative_intensity": 1, "raman_active": false, "kinetic_energy": "Ga 76%"}, {"frequency_cm-1": 146, "symmetry": "Au", "relative_intensity": null, "raman_active": false, "kinetic_energy": "Ga 65%, Pd 23%"}, {"frequency_cm-1": 148, "symmetry": "B2u (∥ b)", "relative_intensity": 4, "raman_active": false, "kinetic_energy": "Pd 60%, O 21%, Ga 19%"}, {"frequency_cm-1": 214, "symmetry": "B1u (∥ c)", "relative_intensity": 6, "raman_active": false, "kinetic_energy": "Ga 67%, Pd 30%"}, {"frequency_cm-1": 226, "symmetry": "Au", "relative_intensity": null, "raman_active": false, "kinetic_energy": "Pd 58%, Ga 32%"}, {"frequency_cm-1": 249, "symmetry": "B3u (∥ a)", "relative_intensity": 13, "raman_active": false, "kinetic_energy": "Ga 69%, Pd 20%"}, {"frequency_cm-1": 276, "symmetry": "B2u (∥ b)", "relative_intensity": 1, "raman_active": false, "kinetic_energy": "Ga 55%, Pd 27%"}, {"frequency_cm-1": 280, "symmetry": "B1u (∥ c)", "relative_intensity": 12, "raman_active": false, "kinetic_energy": "Ga 53%, Pd 38%"}, {"frequency_cm-1": 308, "symmetry": "B1g", "relative_intensity": null, "raman_active": true, "kinetic_energy": "O 100%", "motion": "stretches Ga–O"}, {"frequency_cm-1": 337, "symmetry": "B2g", "relative_intensity": null, "raman_active": true, "kinetic_energy": "O 100%", "motion": "stretches Ga–O"}, {"frequency_cm-1": 351, "symmetry": "B1u (∥ c)", "relative_intensity": 14, "raman_active": false, "kinetic_energy": "Pd 46%, Ga 45%"}, {"frequency_cm-1": 385, "symmetry": "B2u (∥ b)", "relative_intensity": 83, "raman_active": false, "kinetic_energy": "O 71%, Pd 27%", "motion": "stretches Pd–O and Ga–O"}, {"frequency_cm-1": 388, "symmetry": "B3u (∥ a)", "relative_intensity": 4, "raman_active": false, "kinetic_energy": "O 88%", "motion": "stretches Ga–O"}, {"frequency_cm-1": 395, "symmetry": "Ag", "relative_intensity": null, "raman_active": true, "kinetic_energy": "O 99%", "motion": "stretches Ga–O"}, {"frequency_cm-1": 409, "symmetry": "B3g", "relative_intensity": null, "raman_active": true, "kinetic_energy": "O 99%", "motion": "stretches Ga–O"}, {"frequency_cm-1": 441, "symmetry": "Au", "relative_intensity": null, "raman_active": false, "kinetic_energy": "O 81%, Pd 19%", "motion": "stretches Pd–O"}, {"frequency_cm-1": 447, "symmetry": "B2g", "relative_intensity": null, "raman_active": true, "kinetic_energy": "O 99%", "motion": "stretches Pd–O"}, {"frequency_cm-1": 453, "symmetry": "B1g", "relative_intensity": null, "raman_active": true, "kinetic_energy": "O 100%", "motion": "stretches Pd–O"}, {"frequency_cm-1": 458, "symmetry": "B3g", "relative_intensity": null, "raman_active": true, "kinetic_energy": "O 100%", "motion": "stretches Pd–O"}, {"frequency_cm-1": 458, "symmetry": "B1u (∥ c)", "relative_intensity": 15, "raman_active": false, "kinetic_energy": "O 80%, Pd 18%", "motion": "stretches Ga–O"}, {"frequency_cm-1": 469, "symmetry": "B2u (∥ b)", "relative_intensity": 100, "raman_active": false, "kinetic_energy": "O 81%, Pd 19%", "motion": "stretches Pd–O"}, {"frequency_cm-1": 471, "symmetry": "Ag", "relative_intensity": null, "raman_active": true, "kinetic_energy": "O 100%", "motion": "stretches Pd–O"}, {"frequency_cm-1": 490, "symmetry": "B3u (∥ a)", "relative_intensity": 58, "raman_active": false, "kinetic_energy": "O 83%", "motion": "stretches Ga–O"}, {"frequency_cm-1": 499, "symmetry": "Au", "relative_intensity": null, "raman_active": false, "kinetic_energy": "O 98%", "motion": "stretches Ga–O"}, {"frequency_cm-1": 507, "symmetry": "B1u (∥ c)", "relative_intensity": 51, "raman_active": false, "kinetic_energy": "O 87%", "motion": "stretches Pd–O"}, {"frequency_cm-1": 534, "symmetry": "B3g", "relative_intensity": null, "raman_active": true, "kinetic_energy": "O 99%", "motion": "stretches Pd–O"}, {"frequency_cm-1": 541, "symmetry": "Ag", "relative_intensity": null, "raman_active": true, "kinetic_energy": "O 100%", "motion": "stretches Pd–O"}, {"frequency_cm-1": 544, "symmetry": "B2g", "relative_intensity": null, "raman_active": true, "kinetic_energy": "O 99%", "motion": "stretches Ga–O"}, {"frequency_cm-1": 561, "symmetry": "B2u (∥ b)", "relative_intensity": 8, "raman_active": false, "kinetic_energy": "O 87%", "motion": "stretches Pd–O"}, {"frequency_cm-1": 577, "symmetry": "B3u (∥ a)", "relative_intensity": 1, "raman_active": false, "kinetic_energy": "O 86%", "motion": "stretches Pd–O"}, {"frequency_cm-1": 577, "symmetry": "B1u (∥ c)", "relative_intensity": 2, "raman_active": false, "kinetic_energy": "O 90%", "motion": "stretches Pd–O"}, {"frequency_cm-1": 631, "symmetry": "Ag", "relative_intensity": null, "raman_active": true, "kinetic_energy": "O 100%", "motion": "stretches Ga–O"}, {"frequency_cm-1": 642, "symmetry": "B1u (∥ c)", "relative_intensity": 0, "raman_active": false, "kinetic_energy": "O 99%", "motion": "stretches Ga–O"}]}, "ground_state": {"method": "r²SCAN", "program": "dft", "energy_above_hull_meV_per_atom": 46, "magnetic_order": "none"}, "notes_on_the_results": {"notes": ["The second strongest line, at 385 cm⁻¹, is 83% as strong as the strongest, so a small error could make them change places.", "The Born charges, as means over directions and each element's atoms, are 1.03 for Ag, 2.68 for Pd, 3.18 for Ga and −1.72 for O. A line's dipole needn't follow from the mean Born charges, since their principal values run from 0.78 to 1.34 for Ag, from 0.66 to 5.78 for Pd, from 1.21 to 5.30 for Ga and from −3.18 to −0.20 for O."]}, "run_times": {"this_property": ["r²SCAN DFPT Γ-point phonons, permittivity and Born charges with their ground state (14 atoms, 6×6×6 k-mesh, further k-points of its own for the field's response): 4.0 min on 16 vCPUs (Intel Xeon)."]}}